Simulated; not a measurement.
{"formula": "MgNi5P", "space_group": "P4/mmm", "property": "orbital make-up of the electronic states", "method": {"name": "r²SCAN, with Löwdin's projections of the states", "program": "our DFT code", "known_error": "In our tests on 61 crystals, our DFT code and VASP agreed within 0.05 eV on a centre and 1 point on a share nine times in ten, but another choice of orbitals often changes a share by 10 to 60% of itself, and typically moves a centre by 0.1 eV, or by 0.3 for an early metal's d and 0.7 for a metal's p."}, "notes": ["Our DFT code projects the states on free atoms' orbitals, made orthogonal by Löwdin's method, and our own script averages over energy, so counts and shares are approximate.", "A shell's centre is the mean energy of the middle 80% of its filled states, over all its element's atoms, and its marks are the means around their 10% and 90% points. Its count includes its share of the bonds, so a formally empty shell has one too.", "Energies are from the Fermi level, and states are counted down to −12 eV, or −17 for P 3p. A shell may have gaps between its marks, so its centre is a mean and needn't be a level. Weight in a distant band can pull a mark far out, and the centre too.", "Densities of states are of both spins, and are converged to about 5%, except beside narrow peaks and in dips. Those at the Fermi level are averaged over about 0.1 eV, so beside a steep edge they take in its tail.", "The rest of the states lies in shells that aren't named, such as most elements' outer s, or in no orbital, as between the atoms. Most metals' empty p shells aren't projected on, so their neighbours' counts and shares take in part of that weight."], "caution": "The crystal's structure or ground state is in some doubt; see the notes after the results.", "structure": {"cell": {"a": 3.583, "c": 6.349}, "sites": [["Mg", "1a", 0, 0, 0], ["Ni", "1c", 0.5, 0.5, 0], ["Ni", "4i", 0, 0.5, 0.2963], ["P", "1d", 0.5, 0.5, 0.5]], "relaxed_in": "r²SCAN", "starting_structure": "a calculated one from the Alexandria database"}, "values": {"filled_shells": {"Ni 3d": {"electrons_per_atom": 8.9, "centre_eV": -1.74, "lower_mark_eV": -3.5, "upper_mark_eV": -0.5}, "P 3p": {"electrons_per_atom": 3.8, "centre_eV": -5.53, "lower_mark_eV": -7.1, "upper_mark_eV": -1.9}}, "states_at_the_fermi_level_per_eV_per_atom": 0.6, "mean_states_per_eV_per_atom_in_ranges_from_the_fermi_level": {"−1.5 to 0 eV": 2.02, "−0.3 to 0 eV": 1.18, "0 to 0.3 eV": 0.31, "0 to 1.5 eV": 0.34}, "shares_at_the_fermi_level_percent": {"Ni 3d": 87, "P 3p": 3, "the rest": 10}, "states_at_the_fermi_level_per_eV_per_atom_of_its_element": {"Ni 3d": 0.73, "P 3p": 0.14}}, "ground_state": {"method": "r²SCAN", "program": "our DFT code", "energy_above_hull_meV_per_atom": 64, "magnetic_order": "ferromagnetic", "kind_of_order_is_decided_in_this_method": false}, "notes_on_the_results": {"notes": ["Within 1.5 eV of the Fermi level the density of states, per eV and atom and averaged over about 0.1 eV, is highest (3.30) at −0.80 eV. It stays above half of that from −2.68 to −0.58 eV, which reaches beyond those 1.5 eV. Within 1.5 eV of the Fermi level it is lowest (0.18) at +0.40 eV.", "The remaining notes are on the crystal's structure and ground state.", "The magnetic order is undecided, since no order with opposed spins was tried. DFT often gives a metal weak moments that the real one lacks, so this one's may not be real."]}, "run_times": {"this_property": ["Our DFT code, r²SCAN single point with density of states (7 atoms, 600 k-points, 3,564-point k-mesh for the density of states, spin-polarised): 38 s on 16 vCPUs (AMD EPYC)."]}}